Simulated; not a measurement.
{"what": "The passage of one Au atom through monolayer 1H-MoS₂ with Nb in place of one Mo.", "series": ["Metals through monolayer 1H-MoS₂ with Nb in place of one Mo (the metal changes)", "Au through openings in monolayer 1H-MoS₂ (the opening changes)"], "method": "Plane-wave PAW DFT in our DFT code, with a smooth cutoff about 450 eV, Gaussian smearing of 0.01 eV, a dipole correction and a search for lower electronic states at each minimum and top. Structures, and every value that names no other method, are from r²SCAN+rVV10 on Γ alone, at its own lattice constant. The values of HSE06+rVV10, rev-vdW-DF2, RPBE are single points at those structures, and not their own minima or saddles. HSE06's rVV10 has our DFT code's own fitted damping. RPBE has no dispersion. Each value under energies includes the change that r²SCAN+rVV10 gave on a Γ-centred 3×3 k-mesh. The periodic cell is neutral, with one guest, and the sheet free-standing, with no substrate, metal film or field. Energies are static, with no zero-point or thermal terms, and with collinear spin and no spin–orbit coupling.", "search": "The learned potential PET-MAD-S 1.6 proposed the structures: it dropped the atom on up to ten spots of each face (or of one, where they're alike) and put it at 16 random places in the sheet, all within 2.4 Å of the defect's middle, and relaxed 15 ways through, of which 3 had their minima relaxed in DFT. The minima and tops given here were then relaxed in r²SCAN+rVV10, with every atom free and the cell fixed, the tops by a climbing elastic band. The atom was also dropped into the widest channel in r²SCAN+rVV10 itself. The path is the lowest over all those hops, which may be joined through copies by symmetry. Hops that looked far lower than the highest weren't climbed. No path was tried on which the atom stays behind in place of one of the sheet's, so a lower route may exist. The landings and the path were chosen on the coarser k-mesh. In choosing the deepest minimum, two more within 0.15 eV of the lowest were also compared on the finer one.", "lab_check": "The barriers are unchecked, as we found no measured one for a metal's passage through a known opening. Against related measurements, mostly on supported sheets or bulk crystals, r²SCAN+rVV10 missed two of our marks. Taking a top under the free atom's energy plus 0.3 eV as passable, it gave 4 of 5 reported outcomes (3 of them inferred with DFT's help), but not the only one that was blocked, Au at bilayer silica. For K on graphene it gave a binding 46% (0.46 eV) stronger, and a height just over 7% lower, than those on graphite, against marks of 25% and 7%. It met our marks on 6 bond lengths in graphene's holes (1.2% off on average; 4 are EXAFS fits of N-doped carbon powders) and on adatoms' sites and magnetism (5 of 6 right, but not Co's site).", "known_errors": "The search can miss a lower path or minimum. A second one, with other random starts and twice the effort, moved 5 of 58 random cases' barriers by over 0.1 eV: one down by 0.4 eV (53%), and four up by 8 to 14%. Another learned potential led DFT to a barrier over 0.1 eV lower in 2 of 27 (by 4 to 5%), and to such a deeper minimum in 1 of 28 (by 7% of its binding). Cells about twice as large moved 10 barriers by 0.05 eV on average (1.5% of their mean, but 45% of the smallest), and their binding energies by up to 7%, though the cases that depend most on the k-mesh weren't among them. In 4 cases VASP, on the same structures, differed by up to 0.02 eV in the barrier (at most 8%) and up to 0.13 eV in the binding energy (29% of that one).", "definitions": "A minimum counts if the guest has pulled none of the sheet's atoms from its place and lies within 3.2 Å of the defect's axis, or else only where no other was found. A landing is the lowest such one that an atom dropped from that side relaxed into, which can lie within the sheet, or at which the proposed paths stopped at over 2.1 Å from the middle on that side, if the way from there has the same top. A barrier is the path's top over that landing, so it leaves out the energy to get away again afterwards. The binding energy is the free atom's and the empty sheet's, less that of the deepest minimum that counts, which needn't lie on the path. A height is over the sheet's middle plane, as that lies about the atom. The solid metal is fcc Au.", "empty_sheet": {"cell": "Mo26S54Nb1", "unstrained_lattice_constant_A": 3.172, "faces_are_alike": true, "widest_straight_channel_radius_to_the_nuclei_A": 1.82, "cell_moment_muB": {"r²SCAN+rVV10": 1.0, "HSE06+rVV10": 1.0, "rev-vdW-DF2": 1.0, "RPBE": 1.0}, "highest_filled_and_lowest_empty_level_from_the_upper_vacuum_eV": {"r²SCAN+rVV10": [-6.12, -5.98], "HSE06+rVV10": [-6.37, -6.03]}, "about": "This is the lowest form that was found from starts near the plain cut. One whose atoms have hopped to other sites could be lower.", "largest_move_as_the_opening_relaxed_A": 0.05}, "free_atom_moment_muB": {"r²SCAN+rVV10": 1.0, "HSE06+rVV10": 1.0, "rev-vdW-DF2": 1.0, "RPBE": 1.0}, "energies": {"barrier_from_above_eV": {"r²SCAN+rVV10": 6.16, "HSE06+rVV10": 5.92, "rev-vdW-DF2": 6.13, "RPBE": 6.78}, "binding_energy_eV": {"r²SCAN+rVV10": 1.88, "HSE06+rVV10": 1.87, "rev-vdW-DF2": 1.72, "RPBE": 1.11}, "top_over_the_free_atom_eV": {"r²SCAN+rVV10": 4.28, "HSE06+rVV10": 4.04, "rev-vdW-DF2": 4.41, "RPBE": 5.67}, "deepest_minimum_over_the_solid_metal_eV": {"r²SCAN+rVV10": 1.94}, "top_over_the_solid_metal_eV": {"r²SCAN+rVV10": 8.09}, "deepest_minimum_over_an_adatom_on_the_perfect_sheet_eV": {"r²SCAN+rVV10": -0.84, "HSE06+rVV10": -1.07, "rev-vdW-DF2": -0.83, "RPBE": -0.78}, "top_over_an_adatom_on_the_perfect_sheet_eV": {"r²SCAN+rVV10": 5.32, "HSE06+rVV10": 4.85, "rev-vdW-DF2": 5.3, "RPBE": 6.0}}, "agreement": {"barrier_from_above": "The 4 functionals span 0.86 eV (14% of r²SCAN+rVV10's value), and agree on the sign.", "binding_energy": "The 4 functionals span 0.77 eV (41% of r²SCAN+rVV10's value), and agree on the sign.", "top_over_the_free_atom": "The 4 functionals span 1.63 eV (38% of r²SCAN+rVV10's value), and agree on the sign."}, "rates": {"about": "log₁₀ of the passages a second of an atom at the upper landing, by Arrhenius's law with an assumed, and not calculated, attempt frequency of 10¹³ per second. It leaves out getting away on the far side, and the atom's leaving by easier ways.", "at_100_C": {"r²SCAN+rVV10": -70.2, "HSE06+rVV10": -67.0, "rev-vdW-DF2": -69.8, "RPBE": -78.6, "spread_in_decades": 11.6}, "at_400_C": {"r²SCAN+rVV10": -33.1, "HSE06+rVV10": -31.3, "rev-vdW-DF2": -32.9, "RPBE": -37.8, "spread_in_decades": 6.4}}, "landing_from_above": {"height_A": 3.69, "nearest_neighbours_A": {"S": [2.23]}, "guest_hirshfeld_moment_muB": 0.0, "guest_bader_charge_e": 0.21, "largest_move_of_a_sheet_atom_A": 0.08, "cell_moment_muB": {"r²SCAN+rVV10": 0.0, "HSE06+rVV10": 0.0, "rev-vdW-DF2": 0.0, "RPBE": 0.0}, "highest_filled_and_lowest_empty_level_from_the_upper_vacuum_eV": {"r²SCAN+rVV10": [-5.76, -4.89], "HSE06+rVV10": [-5.92, -4.68]}}, "top_of_the_path": {"height_A": -0.0, "nearest_neighbours_A": {"S": [2.35, 2.35], "Mo": [2.44, 2.6, 2.93], "Nb": [2.83]}, "guest_hirshfeld_moment_muB": 0.0, "guest_bader_charge_e": -0.16, "sheet_bonds_opened": ["Mo–Nb from 3.20 to 4.63 Å", "Mo–S from 2.40 to 4.27 Å", "Mo–S from 2.40 to 4.27 Å"], "sheet_bonds_made": ["Mo–S from 3.96 to 2.50 Å", "Mo–S from 3.96 to 2.50 Å"], "largest_move_of_a_sheet_atom_A": 1.55, "cell_moment_muB": {"r²SCAN+rVV10": 0.0, "HSE06+rVV10": 0.0, "rev-vdW-DF2": 0.0, "RPBE": 0.0}, "highest_filled_and_lowest_empty_level_from_the_upper_vacuum_eV": {"r²SCAN+rVV10": [-5.66, -5.22], "HSE06+rVV10": [-5.99, -5.16]}, "energy_of_bending_the_sheet_alone_eV": 7.03}, "path": {"about": "From above to below, in r²SCAN+rVV10, without the finer mesh. Energies count from the landing from above, and the images' include the smearing's entropy.", "steps": [{"minimum_eV": 0.0, "height_A": 3.69, "nearest_neighbours_A": {"S": [2.23]}}, {"hop": "climbed", "top_eV": 6.07, "images_height_A": [3.69, 3.26, 2.08, 0.93, -0.0, -1.07, -2.07, -3.08, -3.69], "images_eV": [0.0, 0.2, 2.6, 5.5, 6.07, 5.4, 2.57, 0.34, 0.0], "images_cell_moment_muB": [0, 0, 0, 0, 0, 0, 0, 0, 0]}, {"minimum_eV": 0.0, "height_A": -3.69, "nearest_neighbours_A": {"S": [2.23]}}], "crosses_this_far_from_the_axis_A": 2.8, "higher_paths_tops_eV": [6.88, 6.91]}, "structures": {"about": "Cartesian positions in Å, from r²SCAN+rVV10, of the guest and of 24 of the sheet's atoms about its way.", "cell": [[14.276, 8.242, 0.0], [-14.276, 8.242, 0.0], [0.0, 0.0, 17.0]], "empty": ["Mo 3.20 -0.01 0.00", "S -3.17 1.83 1.55", "S -3.17 1.83 -1.55", "Nb 0.00 0.00 0.00", "S 1.63 -0.94 1.56", "S 1.63 -0.94 -1.56", "Mo -1.59 2.78 0.00", "S 0.00 1.88 1.56", "S 0.00 1.88 -1.56", "Mo 1.59 2.78 0.00", "Mo 0.00 -5.49 0.00", "Mo -1.61 -2.77 0.00", "S 0.00 -3.66 1.55", "S 0.00 -3.66 -1.55", "Mo 1.61 -2.77 0.00", "S 3.19 -3.68 1.55", "Mo -4.78 -2.76 0.00", "S -3.19 -3.68 1.55", "S -3.19 -3.68 -1.55", "S -4.78 -0.92 1.55", "S -4.78 -0.92 -1.55", "Mo -3.20 -0.01 0.00", "S -1.63 -0.94 1.56", "S -1.63 -0.94 -1.56"], "landing_from_above": ["Au -2.03 -1.17 3.67", "Mo 3.20 -0.01 0.00", "S -3.18 1.84 1.55", "S -3.18 1.84 -1.55", "Nb 0.03 0.02 0.00", "S 1.64 -0.94 1.58", "S 1.63 -0.94 -1.58", "Mo -1.59 2.77 0.00", "S 0.01 1.89 1.58", "S 0.00 1.88 -1.58", "Mo 1.59 2.77 0.00", "Mo 0.00 -5.50 0.00", "Mo -1.60 -2.79 0.00", "S 0.01 -3.67 1.55", "S 0.01 -3.67 -1.55", "Mo 1.60 -2.77 0.00", "S 3.19 -3.67 1.56", "Mo -4.77 -2.75 0.00", "S -3.19 -3.68 1.56", "S -3.19 -3.68 -1.56", "S -4.78 -0.92 1.56", "S -4.78 -0.92 -1.56", "Mo -3.22 0.01 0.00", "S -1.62 -0.94 1.49", "S -1.62 -0.93 -1.56"], "top_of_the_path": ["Au -2.03 -1.94 0.00", "Mo 3.11 -0.02 0.00", "S -3.24 2.10 1.59", "S -3.24 2.10 -1.59", "Nb -0.09 0.11 0.00", "S 1.53 -0.98 1.55", "S 1.53 -0.98 -1.55", "Mo -1.63 2.91 0.00", "S -0.01 1.99 1.57", "S -0.01 1.99 -1.56", "Mo 1.58 2.82 0.00", "Mo 0.48 -5.77 0.00", "Mo -1.45 -4.31 0.00", "S 0.25 -3.94 1.62", "S 0.25 -3.94 -1.62", "Mo 1.62 -2.83 0.00", "S 3.23 -3.72 1.54", "Mo -4.85 -2.74 0.00", "S -3.28 -3.77 1.56", "S -3.28 -3.77 -1.57", "S -4.79 -0.85 1.54", "S -4.79 -0.85 -1.54", "Mo -3.27 0.34 0.00", "S -1.71 -0.43 1.77", "S -1.71 -0.43 -1.77"]}, "run_times": ["relaxation with r²SCAN+rVV10 in our DFT code (3 atoms): 6 s on 8 vCPUs (AMD EPYC).", "starting structures, relaxed by the learned potential PET-MAD-S 1.6 (81 atoms): 45 s on 4 vCPUs (AMD EPYC).", "r²SCAN+rVV10 relaxations in our DFT code, with searches for lower electronic states, 13 runs (81 to 82 atoms): 115 to 1,687 s each on 16 vCPUs (AMD EPYC).", "a search for resting places and paths, by the learned potential PET-MAD-S 1.6 (82 atoms): 2,391 s on 8 vCPUs (AMD EPYC).", "r²SCAN+rVV10 climbing elastic band in our DFT code, with a search for lower electronic states at its top, 4 runs (82 atoms): 552 to 2,785 s each on 16 vCPUs (AMD EPYC).", "single points in our DFT code, with searches for lower electronic states, by r²SCAN+rVV10, rev-vdW-DF2, RPBE, 6 runs (1 to 82 atoms): 32 to 826 s each on 16 vCPUs (AMD EPYC, AMD EPYC 9755, Intel Xeon 6975P-C).", "HSE06+rVV10 single point in our DFT code, started from r²SCAN+rVV10's, with searches for lower electronic states, 4 runs (1 to 82 atoms): 14 to 78 s each on one H200.", "single points in our DFT code, with searches for lower electronic states, by r²SCAN+rVV10 (81 atoms): 166 s on 16 vCPUs (AMD EPYC).", "r²SCAN+rVV10 relaxation of the solid metal in our DFT code (1 atoms): 7 s on 8 vCPUs (AMD EPYC)."]}